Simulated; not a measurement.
{"formula": "CeTeCl", "space_group": "Pnma", "property": "orbital make-up of the electronic states", "method": {"name": "r²SCAN+rVV10, with Löwdin's projections of the states", "program": "our DFT code", "known_error": "In our tests on 61 crystals, our DFT code and VASP agreed within 0.05 eV on a centre and 1 point on a share nine times in ten, but another choice of orbitals often changes a share by 10 to 60% of itself, and typically moves a centre by 0.1 eV, or by 0.3 for an early metal's d and 0.7 for a metal's p."}, "notes": ["Our DFT code projects the states on free atoms' orbitals, made orthogonal by Löwdin's method, and our own script averages over energy, so counts and shares are approximate.", "A shell's centre is the mean energy of the middle 80% of its filled states, over all its element's atoms, and its marks are the means around their 10% and 90% points. Its count includes its share of the bonds, so a formally empty shell has one too.", "Energies are from the valence-band top, and states are counted down to −12 eV, or −17 for Ce 5d, Te 5s, Te 5p and Cl 3p. A shell may have gaps between its marks, so its centre is a mean and needn't be a level. Weight in a distant band can pull a mark far out, and the centre too.", "The shares of the highest filled and the lowest empty state are means over any states that are degenerate with them. Those within 0.3 eV can differ, since a flatter band nearby can outweigh that state.", "The rest of the states lies in shells that aren't named, such as most elements' outer s, or in no orbital, as between the atoms. Most metals' empty p shells aren't projected on, so their neighbours' counts and shares take in part of that weight.", "The d shell of Ce is wide enough to take in part of the neighbours' states, so its weight in the filled states can be too high.", "These states are calculated without spin–orbit coupling, which would split Ce 4f and Te 5p.", "The remaining notes are on the crystal's structure and ground state.", "r²SCAN leaves the 4f electron of trivalent Ce at the Fermi level, which can make an insulator a metal. A partly filled 4f shell has several states in r²SCAN, and a calculation can end in one that is up to 0.1 eV per atom above the lowest.", "With spin–orbit coupling a gap in r²SCAN+rVV10 is usually too narrow, so it needn't be nearer the real one than the gap without.", "r²SCAN+rVV10 can choose the wrong magnetic order, or give one to a crystal that really has none."], "caution": "The crystal's structure or ground state is in some doubt; see the notes after the results.", "structure": {"cell": {"a": 7.911, "b": 4.468, "c": 9.347}, "sites": [["Ce", "4c", 0.238, 0.25, 0.1316], ["Te", "4c", 0.4626, 0.25, 0.8318], ["Cl", "4c", 0.3645, 0.25, 0.4408]], "relaxed_in": "r²SCAN+rVV10", "starting_structure": "a calculated one from the Materials Project"}, "values": {"filled_shells": {"Ce 5d": {"electrons_per_atom": 1.7, "centre_eV": null, "lower_mark_eV": null, "upper_mark_eV": -1.2}, "Ce 4f": {"electrons_per_atom": 1.2, "centre_eV": -0.21, "lower_mark_eV": -1.8, "upper_mark_eV": 0.0}, "Te 5s": {"electrons_per_atom": 1.7, "centre_eV": -10.38, "lower_mark_eV": -10.7, "upper_mark_eV": -9.8}, "Te 5p": {"electrons_per_atom": 4.5, "centre_eV": -1.79, "lower_mark_eV": -3.5, "upper_mark_eV": -0.8}, "Cl 3p": {"electrons_per_atom": 5.3, "centre_eV": -4.68, "lower_mark_eV": -5.4, "upper_mark_eV": -3.0}}, "shares_within_0.3_eV_of_the_valence_band_top_percent": {"Ce 4f": 96, "Te 5p": 3, "Ce 5d": 1, "Cl 3p": 1}, "shares_within_0.3_eV_of_the_conduction_band_bottom_percent": {"Ce 4f": 96, "Ce 5d": 2, "Te 5p": 1, "the rest": 1}, "shares_of_the_highest_filled_state_percent": {"Ce 4f": 82, "Te 5p": 14, "Cl 3p": 2, "Ce 5d": 1, "the rest": 1}, "shares_of_the_lowest_empty_state_percent": {"Ce 4f": 98, "Ce 5d": 1, "the rest": 1}}, "ground_state": {"method": "r²SCAN+rVV10", "program": "our DFT code", "energy_above_hull_meV_per_atom": 0, "magnetic_order": "antiferromagnetic", "kind_of_order_is_decided_in_this_method": false}, "notes_on_the_results": {"notes": ["Part of Ce 5d lies far down, among the s bands, which pull its lower mark down to −10.6 eV, and can pull its centre too, which comes out at −3.65 eV, so neither is given as a value.", "The remaining notes are on the crystal's structure and ground state.", "The magnetic order is undecided, since the states that were compared may fill their orbitals differently.", "The ground state's band edges weren't searched for again with spin–orbit coupling, so its gap with that may be too wide.", "Beside the open 4f shell of trivalent Ce, the gap in r²SCAN+rVV10 usually opens at the 4f levels, and one of this size was typically a third of HSE06's in our tests."]}, "run_times": {"this_property": ["Our DFT code, r²SCAN+rVV10 single point with density of states (24 atoms, 48 k-points, 294-point k-mesh for the density of states, spin-polarised): 22 min on 16 vCPUs (AMD EPYC)."]}}